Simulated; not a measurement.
{"formula": "LiBa2Fe2N3", "space_group": "C2/c", "property": "Bader charges", "method": {"name": "r²SCAN, with Bader's analysis of the density", "program": "our DFT code", "known_error": "In our tests on over 100 crystals, our DFT code's and VASP's mean charges of an element differed by 0.01 e in the median, and by about 0.3 e at most, in perchlorates, where our DFT code's match a calculation with all the electrons."}, "notes": ["Sites are numbered by element in the order of the structure's list, and are given only where an element's atoms differ by 0.05 e or more.", "A Bader charge is not an oxidation state: in a salt it's usually smaller, and in an alloy it also counts how the atoms share the space.", "Our own script averages the atoms' charges, and gives any maximum of the density on a bond between two like atoms of a non-metal or metalloid to those atoms.", "The remaining notes are on the crystal's structure and ground state.", "r²SCAN can choose the wrong magnetic order, or give one to a crystal that really has none."], "caution": "The crystal's structure or ground state is in some doubt; see the notes after the results.", "structure": {"cell": {"a": 6.877, "b": 11.785, "c": 6.779, "beta": 92.52}, "sites": [["Li", "4e", 0, 0.187, 0.25], ["Ba", "8f", 0.2461, 0.0689, 0.9018], ["Fe", "8f", 0.1347, 0.294, 0.6069], ["N", "4e", 0, 0.5991, 0.25], ["N", "8f", 0.1368, 0.1449, 0.5017]], "relaxed_in": "r²SCAN", "starting_structure": "a calculated one from the Materials Project"}, "values": {"mean_charges_e": {"Li": 0.86, "Ba": 1.34, "Fe": 0.69, "N": -1.64}, "charges_of_unlike_sites_e": {"N1": -1.59, "N2": -1.66}, "mean_basin_volumes_Å3": {"Li": 3.6, "Ba": 26.1, "Fe": 15.8, "N": 16.6}}, "ground_state": {"method": "r²SCAN", "program": "our DFT code", "energy_above_hull_meV_per_atom": 0, "magnetic_order": "antiferromagnetic"}, "notes_on_the_results": {"notes": ["The remaining notes are on the crystal's structure and ground state.", "Without a U, the gap in r²SCAN of a compound with moments on an open d shell can be several times too narrow."]}, "run_times": {"this_property": ["Our DFT code, r²SCAN single point with Bader charges (16 atoms, 144 k-points, spin-polarised): 44 s on 16 vCPUs (AMD EPYC)."]}}